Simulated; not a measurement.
{"fragment": "Ni(CO)3", "formula": "NiC3O3", "covered_by": "Ni*, 18 in the cell, or 15.6 a nm²", "face": "NiSi₂(111)", "about": "Part of a network of reactions for the thermal atomic layer deposition of NiSi2 on itself. The slab was cut from the crystal at rev-vdW-DF2's lattice (a = 5.437 Å), and is 10.9 Å thick, with its lowest 50% of atoms held and Si outermost. In rev-vdW-DF2 it had the lowest surface energy of 18 endings of 9 low-index faces that aren't polar, each in its smallest cell, at chemical potentials midway between those of the film's equilibria with its two neighbouring solids. In rev-vdW-DF2's tests of this slab with Cl, CO and an adatom, a finer k-mesh than the energies' moved an energy of adsorption by up to 0.02 eV (2.5%), a wider cell (where the site was the same) by 0.009 eV (1.1%), and more held layers by 0.01 eV (1.2%), where the percentages are of those energies' mean size.", "method": "Plane-wave PAW DFT in our DFT code. rev-vdW-DF2 made the structures and vibrations, from starts that learned potentials proposed, and r²SCAN+rVV10, optB88-vdW and RPBE are single points on those structures. optB88-vdW is close kin to rev-vdW-DF2, so their agreement shows little. RPBE has no dispersion, so it binds large fragments too weakly, to the slab and to each other. A star marks what is adsorbed. Energies are electronic, with no zero-point energy unless they say so. PET-MAD ran with D3 dispersion. The slab is Ni36Si72, with its lowest 54 atoms held, in a cell of 1.15 nm² by 30 Å, with a dipole correction. Its k-mesh is 2×2 shifted for structures and 3×3 shifted for energies, which are extrapolated from a Gaussian smearing of 0.2 eV. Each energy had a search for lower electronic states. rev-vdW-DF2's also tested for a magnet, and the other methods have spin only where it found one. But r²SCAN+rVV10, which favours magnets, was tried with spin on this layer in any case. In a bond or a structure the slab's atoms are marked (s) and the layer's (l), and z is from the slab's highest atom under the layer alone. Atoms count as bonded within 1.22 times the sum of their covalent radii plus 0.1 Å, and hollows of different stacking aren't told apart. Wavenumbers are with the slab held still, so by the reduced mass the stretch of a bond to one of its atoms is too low, by up to about half where that atom is much the lighter. The layer is held still too, so the stretch of a heavy atom's bond to one of its light atoms can be several times too low. The layer serves as the surface. Its atoms stay near their places in the lowest arrangement found in which all touch the slab, and none of the slab's moves by over about 1.8 Å. Each energy is taken against that layer alone. Whatever the equation names is added to the whole layer. Whether such a layer would form, or last at a process's temperature, isn't tested here.", "the_layer_alone_in_rev-vdW-DF2": {"copies_by_their_bonds": {"Ni to 3 Ni and 4 Si": 9, "Ni to 1 Ni and 3 Si": 9}, "contacts_of_bonding_length_between_copies": {"Ni–Ni": 27}, "it_rebuilds_the_face": "It moves atoms of the slab by up to about 1.4 Å."}, "known_errors": ["Against 9 binding energies of H, O and small molecules on Ru, Rh and Ir, derived from measurements, the mean absolute error was 0.33 eV (29% of the mean size) in rev-vdW-DF2, 0.49 (43%) in r²SCAN+rVV10, 0.33 (29%) in optB88-vdW and 0.29 (25%) in RPBE. In rev-vdW-DF2, all of them were too strong. RPBE's error is mostly that of NH₃ and two alkanes, which it binds too weakly or not at all. In rev-vdW-DF2, 7 differences between them of over 0.2 eV (0.61 on average) were 25% off, and 100% had the right sign. So rev-vdW-DF2 missed our pass mark (0.2 eV and 25%, with differences under 50% off and 85% right in sign). Trends between faces are barely tested. No measured case had a halogen, a precursor or a large ligand, or was on Mo or a compound.", "In all 26 whole reactions that were checked against tabulated enthalpies (of metal halides, carbonyls and RuO₄), all four methods put the way from the gaseous precursor to the film too far uphill, by a mean 1.6 to 1.9 eV a molecule (47% to 57% of the mean size). Their spread doesn't show this error, and how it's shared among the steps is unknown.", "That check is of clean faces. Among spectators only two values were checked, water's binding among O on Ru and CO's barrier to burning among O on Rh (with 0.44 of a layer, against the measured 0.5), and the mean absolute error was 0.18 eV (20% of the mean size) in rev-vdW-DF2, 0.33 (37%) in r²SCAN+rVV10, 0.18 (21%) in optB88-vdW and 0.27 (30%) in RPBE. These are too few for a pass.", "A lower arrangement may exist. A fragment that is no step's reactant has seldom had such a start.", "Of 161 random states and tops on covered faces, a search twice as long from another seed found one lower by over 0.1 eV for 29 (18%), by 1.12 eV at most, and only a higher one for 25. It found one for 1 of the 2 that had none.", "In 14 random cases with no spin in the narrower cells, VASP's r²SCAN+rVV10 gave the saddles' heights over their two ends within 0.008 eV of this program's on average (1.0% of their mean size), and 0.04 eV at worst."], "search": "The learned potential PET-MAD relaxed 112 starts, and then 96 changes to the lowest. Another learned potential relaxed the lowest again, with more starts. DFT relaxed 2 of the proposed structures.", "reaction": "Ni(solid) + 3 CH4(g) + 3 H2O(g) → Ni(CO)3* + 9 H2(g)", "its_energy_eV": {"covered": {"rev-vdW-DF2": 3.16, "r²SCAN+rVV10": 3.68, "optB88-vdW": 2.98, "RPBE": 4.3, "range": "1.32 eV, 37% of their mean size (0.70 eV without RPBE)", "signs": "agree"}, "clean": {"rev-vdW-DF2": 5.14, "r²SCAN+rVV10": 5.91, "optB88-vdW": 4.81, "RPBE": 5.95}}, "rise_from_the_clean_face_eV": {"rev-vdW-DF2": -1.97, "r²SCAN+rVV10": -2.23, "optB88-vdW": -1.83, "RPBE": -1.65, "range": "0.58 eV, 30% of their mean size (0.40 eV without RPBE)", "signs": "agree"}, "in_rev-vdW-DF2": {"bonded": "Ni to 3 Ni and 1 Si; C to 1 Ni (×3)", "bonded_on_the_clean_face": "Ni to 1 Ni and 3 Si", "bonds_to_the_slab_Å": {"Ni1–Si(s)": [2.34], "Ni1–Ni(l)": [2.46, 2.46, 2.47], "C2–Ni(l)": [1.85], "C4–Ni(l)": [1.85], "C6–Ni(l)": [1.85]}, "own_bonds_Å": {"Ni1–C2": 1.95, "C2–O3": 1.17, "Ni1–C4": 1.95, "C4–O5": 1.17, "Ni1–C6": 1.95, "C6–O7": 1.17}, "bader_charge_e": -0.53, "bader_charges_e": {"Ni1": 0.31, "C2": 0.78, "O3": -1.06, "C4": 0.78, "O5": -1.06, "C6": 0.78, "O7": -1.06}, "work_function_eV": {"the_layer_alone": 4.96, "with_it": 5.58}, "wavenumbers_cm-1": "43 50 51 106 106 119 187 207 208 268 308 309 367 371 372 376 376 377 1869 1870 1909", "structure_Å": "Ni1 0.00 0.00 1.81; C2 -1.59 0.92 2.47; O3 -1.95 1.13 3.56; C4 0.00 -1.84 2.47; O5 0.00 -2.25 3.56; C6 1.59 0.92 2.47; O7 1.95 1.12 3.56; Si(s) 0.00 0.00 -0.53; Ni(l) -0.01 -2.17 0.65; Ni(l) -1.88 1.09 0.65; Ni(l) 1.87 1.09 0.65"}, "notes": ["Ni(CO)3* is bound differently on the clean face (Ni to 1 Ni and 3 Si), so the two faces' values are of unlike states."], "run_times": ["a search for a fragment's layers with the learned potential PET-MAD (135 atoms): 3,081 s on 16 vCPUs (AMD EPYC).", "anneals by molecular dynamics, and relaxations with a learned potential, and not DFT (126 atoms): 50 s on one shared H100.", "relaxations with a learned potential, and not DFT, 2 runs (126 to 133 atoms): 1 to 38 s each on one shared H100.", "rev-vdW-DF2 relaxation of a slab in our DFT code, 5 runs (126 to 133 atoms): 91 to 252 s each on 16 vCPUs (AMD EPYC, Intel Xeon).", "rev-vdW-DF2 single point on a slab in our DFT code, with a search for lower electronic states, 5 runs (126 to 133 atoms): 41 to 1,425 s each on 16 vCPUs (AMD EPYC, Intel Xeon).", "a search for a fragment's poses with the learned potential PET-MAD (133 atoms): 1,985 s on 16 vCPUs (Intel Xeon).", "r²SCAN+rVV10 single point on a slab in our DFT code, with a search for lower electronic states, 2 runs (126 to 133 atoms): 452 to 501 s each on 16 vCPUs (Intel Xeon).", "optB88-vdW single point on a slab in our DFT code, with a search for lower electronic states, 2 runs (126 to 133 atoms): 100 to 110 s each on 16 vCPUs (Intel Xeon).", "RPBE single point on a slab in our DFT code, with a search for lower electronic states, 2 runs (126 to 133 atoms): 60 to 81 s each on 16 vCPUs (AMD EPYC, Intel Xeon).", "r²SCAN+rVV10 single point on a slab in our DFT code, with a search for lower electronic states, 2 runs (126 to 133 atoms): 729 to 1,292 s each on 32 vCPUs (Intel Xeon).", "rev-vdW-DF2 force constants of an adsorbate by finite differences in our DFT code, 2 runs (133 atoms): 764 to 836 s each on 16 vCPUs (AMD EPYC, Intel Xeon)."]}